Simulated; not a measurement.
{"formula": "C12H20N2O2", "space_group": "C2/c", "property": "magnetic ground state among collinear orders", "method": {"name": "r²SCAN+rVV10", "program": "dft", "known_error": "On insulators without a U in our tests, it told rightly whether a magnet has a net moment or is an antiferromagnet in 124 of 135, missed measured ordered moments by 0.4 μB on average, and gave an order to 9 of 22 that really have none. Its competing phases and elements may have used any of our builds. Put on one zero, their energies agreed within 0.13 meV per atom in nine of ten, but about one magnetic run in fifty ended in another state."}, "notes": ["The formula unit of a net moment is C₆H₁₀ON.", "The moments are spins alone, and a site's is that within a sphere whose radius is about 0.4 of its atom's shortest bond."], "caution": "Some of these results are doubtful; see the notes after them.", "values": {"magnetic_order": "ferromagnetic", "kind_of_order_is_decided_in_this_method": false, "net_moment_μB_per_formula_unit": 1.0, "magnetisation_T": 0.083, "site_moments_μB": {"O": 0.27, "N": 0.23}}, "structure": {"cell": {"a": 8.002, "b": 14.265, "c": 10.195, "beta": 105.04}, "sites": [["C", "4e", 0, -0.0008, 0.25], ["C", "4e", 0, 0.2464, 0.25], ["C", "8f", 0.0149, 0.1858, 0.1298], ["C", "8f", 0.0207, 0.2452, 0.0079], ["C", "8f", 0.1628, 0.0606, 0.294], ["C", "8f", 0.1753, 0.1233, 0.1753], ["C", "8f", 0.1753, 0.498, 0.6577], ["H", "8f", 0.0122, 0.0452, 0.6654], ["H", "8f", 0.038, 0.2019, 0.9243], ["H", "8f", 0.0981, 0.2857, 0.5267], ["H", "8f", 0.0612, 0.4537, 0.6226], ["H", "8f", 0.1141, 0.2916, 0.2807], ["H", "8f", 0.1292, 0.2939, 0.0377], ["H", "8f", 0.1594, 0.4595, 0.2426], ["H", "8f", 0.1869, 0.0779, 0.0916], ["H", "8f", 0.1843, 0.4562, 0.0744], ["H", "8f", 0.209, 0.3325, 0.7952], ["O", "8f", 0.1895, 0.0923, 0.5281], ["N", "8f", 0.1384, 0.1221, 0.406]], "relaxed_in": "r²SCAN+rVV10", "starting_structure": "a measured one from the Crystallography Open Database"}, "ground_state": {"method": "r²SCAN+rVV10", "program": "dft", "energy_above_hull_meV_per_atom": 217}, "notes_on_the_results": {"notes": ["Its volume ends 7% smaller than in the measured structure from which it began. The calculation leaves out thermal and zero-point expansion.", "The magnetic order is undecided, since the lowest states are too close to rank with confidence. One of them has opposed spins and no net moment, and the values are for another.", "This is the lowest state found from 13 collinear starts. With the full k-points, and relaxed only where that promised a gain, the best other state, in which the share of pairs that are opposed is none of N–N at 3.37 Å, none of O–O at 3.94 Å and half of N–N at 4.29 Å, lies within 0.1 meV per O or N atom of it.", "Where a spin is spread over several atoms, as here, the gap in r²SCAN+rVV10 was typically about half of HSE06's in our tests."]}}